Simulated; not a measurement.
{"formula": "La3RhSn3", "space_group": "C2/m", "property": "magnetic moments under pressure", "method": {"name": "r²SCAN, from cells of slightly less and more volume with the shape and atoms relaxed, at 0 K", "program": "dft", "known_error": "In our tests of r²SCAN on three strongly magnetic metals, the net moment's fall with pressure was within 12% of the measured one in two of them, but three times too small in YFe₂, and in 29 crystals whose d ln m/d ln V was 1 or more, another meta-GGA found no magnetic order in half, and typically differed by a factor of two in the rest."}, "notes": ["The values leave out spin–orbit coupling.", "The remaining notes are on the crystal's structure and ground state.", "r²SCAN can give a metal moments that are too large, or that the real one lacks, and can choose the wrong order."], "caution": "The crystal's structure or ground state is in some doubt; see the notes after the results.", "values": {"log_moment_slope_with_log_volume": 0.24, "hydrostatic_bulk_modulus_GPa": 67.4}, "structure": {"cell": {"a": 11.664, "b": 4.684, "c": 15.613, "beta": 109.58}, "sites": [["La", "4i", 0.0226, 0, 0.3839], ["La", "4i", 0.1017, 0, 0.9219], ["La", "4i", 0.2448, 0, 0.2427], ["Rh", "4i", 0.2478, 0, 0.6141], ["Sn", "4i", 0.3448, 0, 0.466], ["Sn", "4i", 0.383, 0, 0.9222], ["Sn", "4i", 0.4629, 0, 0.7606]], "relaxed_in": "r²SCAN", "starting_structure": "a calculated one from the Alexandria database"}, "ground_state": {"method": "r²SCAN", "program": "dft", "energy_above_hull_meV_per_atom": 33, "magnetic_order": "antiferromagnetic", "kind_of_order_is_decided_in_this_method": false}, "notes_on_the_results": {"notes": ["With 2% less and more volume (steps of 0.02 in ln V), and the shape and atoms relaxed, in the same magnetic order, the pressure changes by +1.41 and −1.29 GPa, which is a bulk modulus of 67.4 GPa. Each 1% of volume changes a by 0.38%, b by 0.28% and c by 0.34%, and the angles too.", "The integral of the spin density's size, which is 0.15 μB per atom, changes by −0.47% when squeezed and by +0.47% when stretched, so d ln m/d ln V is 0.24.", "The remaining notes are on the crystal's structure and ground state.", "The magnetic order is undecided, since the lowest states are too close to rank with confidence."]}, "run_times": {"this_property": ["r²SCAN relaxation in a fixed cell, 7 runs (28 atoms, 150 k-points, spin-polarised): from 5.0 min (1 step) to 12 min (5 steps) on 16 vCPUs (Intel Xeon), summing to 55 min."]}}